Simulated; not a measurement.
{"formula": "HfMn2Pt9", "space_group": "P4/mmm", "property": "Bader charges", "method": {"name": "r²SCAN, with Bader's analysis of the density", "program": "our DFT code", "known_error": "In our tests on over 100 crystals, our DFT code's and VASP's mean charges of an element differed by 0.01 e in the median, and by about 0.3 e at most, in perchlorates, where our DFT code's match a calculation with all the electrons."}, "notes": ["Sites are numbered by element in the order of the structure's list, and are given only where an element's atoms differ by 0.05 e or more.", "A Bader charge is not an oxidation state: in a salt it's usually smaller, and in an alloy it also counts how the atoms share the space.", "Our own script averages the atoms' charges, and gives any maximum of the density on a bond between two like atoms of a non-metal or metalloid to those atoms.", "Electrons between the atoms, as in an electride, count as an atom's unless the density has a maximum there.", "The values leave out spin–orbit coupling.", "The remaining notes are on the crystal's structure and ground state.", "r²SCAN can give a metal moments that are too large, or that the real one lacks, and can choose the wrong order."], "structure": {"cell": {"a": 3.948, "c": 11.817}, "sites": [["Hf", "1a", 0, 0, 0], ["Mn", "2g", 0, 0, 0.3385], ["Pt", "1c", 0.5, 0.5, 0], ["Pt", "2e", 0, 0.5, 0.5], ["Pt", "2h", 0.5, 0.5, 0.3348], ["Pt", "4i", 0, 0.5, 0.17]], "relaxed_in": "r²SCAN", "starting_structure": "a calculated one from the Alexandria database"}, "values": {"mean_charges_e": {"Hf": 2.0, "Mn": 1.12, "Pt": -0.47}, "charges_of_unlike_sites_e": {"Pt1": -0.64, "Pt2": -0.4, "Pt3": -0.38, "Pt4": -0.51}, "mean_basin_volumes_Å3": {"Hf": 11.1, "Mn": 9.7, "Pt": 17.1}}, "ground_state": {"method": "r²SCAN", "program": "our DFT code", "energy_above_hull_meV_per_atom": 8, "magnetic_order": "ferromagnetic"}, "run_times": {"this_property": ["Our DFT code, r²SCAN single point with Bader charges (12 atoms, 648 k-points, spin-polarised): 40 s on 16 vCPUs (AMD EPYC)."]}}